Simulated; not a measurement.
{"formula": "Ag7S2BrCl2", "space_group": "Imm2", "property": "effective masses", "method": {"name": "r²SCAN without spin–orbit coupling or phonons, as the bare bands' conductivity masses, averaged over each edge's carriers at 300 K", "program": "The DFT code and BoltzTraP2 26.3.1"}, "notes": ["A carrier's mass is the harmonic mean over directions.", "The distance to the next band is the least at one k-point, among the states within 0.1 eV of the edge.", "Values are capped at 50 mₑ. A heavier mass is only rough, and the interpolation's noise can make it far too light.", "Coordinates of k are in the reciprocal axes of the conventional cell.", "The remaining notes are on the crystal's structure and ground state.", "r²SCAN puts Cu's and Ag's filled d levels too high, so such a compound's gap is typically 0.6 to 1.1 eV too narrow, and can close."], "caution": "Some of these results are doubtful; see the notes after them.", "structure": {"cell": {"a": 4.611, "b": 23.458, "c": 5.221}, "sites": [["Ag", "2a", 0, 0, 0], ["Ag", "4d", 0, 0.0983, 0.4497], ["Ag", "4d", 0, 0.217, 0.951], ["Ag", "4d", 0, 0.4206, 0.3283], ["S", "4d", 0, 0.1045, 0.9517], ["Br", "2b", 0, 0.5, 0.907], ["Cl", "4d", 0, 0.2199, 0.4509]], "relaxed_in": "r²SCAN", "starting_structure": "a calculated one from the Alexandria database"}, "values": {"electron_mass_mₑ": 0.3, "electron_masses_by_direction_mₑ": {"along c": 0.24, "along b": 0.32, "along a": 0.35}, "electron_density_of_states_mass_mₑ": 0.29, "effective_density_of_conduction_states_at_300_K_per_cm3": 3.9e+18, "conduction_bottom_at": "Γ", "distance_to_the_next_conduction_band_eV": 1.07, "hole_mass_mₑ": 1.5, "hole_masses_by_direction_mₑ": {"along c": 0.6, "along a": 2.7, "along b": "over 50"}, "hole_density_of_states_mass_mₑ": 3.9, "effective_density_of_valence_states_at_300_K_per_cm3": 1.9e+20, "valence_top_at": "zone-boundary point k = (0.5, 0.5, 0.5)", "distance_to_the_next_valence_band_eV": 0.0}, "ground_state": {"method": "r²SCAN", "program": "dft", "energy_above_hull_meV_per_atom": 63, "magnetic_order": "none"}, "notes_on_the_results": {"notes": ["Holes, whose edge lies at the zone-boundary point k = (0.5, 0.5, 0.5): 0.60 mₑ along c, 2.73 along a and 65 along b, with a harmonic mean of 1.47. Their density-of-states mass, with all bands and valleys, is 3.85 mₑ. At the edge's own wavevector, the next band lies 0.01 eV lower. Among the states within 0.1 eV of the edge, that vertical distance falls to zero.", "The gap of these bands, 0.83 eV, is well under HSE06's with spin–orbit coupling, 1.56, so a light band's mass is probably too light."], "on_the_method": {"known_error": "These bands' gap is far from HSE06's, which our tests don't cover, and a light band's mass can then be off by a factor of two or more."}}, "run_times": {"this_property": ["r²SCAN single point with band energies (12 atoms, 80 k-points, bands at 49 k-points): 44 s on 4 vCPUs (Intel Xeon).", "r²SCAN single point with band energies, 5 runs (12 atoms, 80 k-points): from 40 s (bands at 181 k-points) to 94 s (bands at 320 k-points) on 16 vCPUs (Intel Xeon), summing to 5.6 min.", "BoltzTraP2, band interpolation and Boltzmann transport (12 atoms, 5 bands, 656 irreducible k-points): 15 s on 4 vCPUs (Intel Xeon).", "Together these used 94 vCPU-minutes."]}}